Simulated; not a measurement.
{"subject": "Segregation of W in place of Ni to the coincidence interface of NiAl(110) with O-terminated α-quartz SiO2(0001)", "series": ["Guests in place of Ni at the coincidence interface of NiAl(110) with O-terminated α-quartz SiO2(0001), in which the guest changes", "W in place of Ni at the interfaces of NiAl (CsCl type), in which the other material or the faces that meet changes"], "method": "Plane-wave PAW r²SCAN, at a cutoff of 540 eV, with no spin–orbit coupling, zero-point energy or entropy. The periodic cell has 320 sites and one guest for every 1.74 nm² of the interface, 8.6 Å from its images. Its size is fixed, and its second interface, whose atoms are held, is 12.1 Å away across the NiAl. The learned potential PET-MAD proposed forms at the interface from 114 starts. r²SCAN relaxed 8 of those forms, mostly the likeliest to be lowest. The perfect crystal, in a cell of 128 sites, was searched likewise. Throughout, the perfect crystal included, the guest replaces one Ni atom. It may prefer another sort of site, which isn't compared here. A guest beside a vacancy wasn't tried, and a large one may lie lower there. Nor was it tried on the sites of the SiO2 or inside that, where it may lie lower. Relaxations ran to 0.015 eV/Å, looser than the program's default, on 2 k-points with a Gaussian smearing of 0.25 eV. Each energy is a single point on 14 k-points, at a smearing of 0.15 eV, with a search for lower electronic states, extrapolated to no smearing. In those the program solves a few k-points and interpolates to the rest, which isn't its default, and the search's trials take a coarser mesh. The other cells' meshes are about as dense. The other methods are such single points on r²SCAN's lowest structures, scaled to their own volume of NiAl: PBEsol (510 eV, lengths × 0.9993) and RPBE (510 eV, lengths × 1.0186). Neighbours are an element's atoms up to 1.25 times as far as its nearest. A Bader charge is left out where the program warned that the basins are ill-defined. A segregation energy is a form's energy less that of the guest's lowest form in the perfect crystal, so a negative one means that the interface binds it. The perfect crystal's lowest form was also relaxed in r²SCAN in a cell of 432 sites. That changes its lowest energy by -0.12 eV in r²SCAN, and the segregation energies count from there. PBEsol and RPBE take r²SCAN's change. Whether the guest would dissolve or precipitate isn't tested.", "known_errors": "In our tests on 6 cases at interfaces, twice the area moved the lowest segregation energy by 0.04 eV on average (8% of the mean size, and at most 0.11 eV), and the change in the work of separation by 0.07 eV on average (8% of the mean size, and at most 0.18 eV). Harder searches on other potentials found a form over 0.05 eV lower, in the bulk or at the interface, in none of 20 random cases, and on the faces in 4 of 20. None of those tests had a compound wire or SiO2. ", "lab_check": "Too few measurements could be compared to pass or fail our segregation energies at interfaces. Against the only one, a loosely measured enthalpy at Al's interface with Al₂O₃, r²SCAN bound the guest too weakly, by 57% of the measured size.", "clean_interface": {"method": "r²SCAN", "surface_cells_of_wire_and_partner": [15, 8], "angle_between_their_shortest_lattice_vectors_deg": 30.0, "wire_strain_percent": 0, "partner_principal_strains_percent": [2.9, 0.8], "wire_thickness_A": 12.1, "partner_thickness_A": 10.9, "wire_atoms_in_a_full_layer": 30, "wire_atoms_added_at_the_interface": 4, "wires_outer_layers": [{"atoms": 5, "spacing_from_the_partners_first_layer_A": 0.46}, {"atoms": 29, "spacing_from_the_partners_first_layer_A": 2.39}], "pairs_across_the_interface": {"Al-O": {"shortest_A": 1.72, "within_2.24_A": {"pairs_per_nm2": 14.4, "mean_A": 1.88}}, "Al-Si": {"shortest_A": 2.82}, "Ni-O": {"shortest_A": 2.18, "within_2.28_A": {"pairs_per_nm2": 1.1, "mean_A": 2.21}}, "Ni-Si": {"shortest_A": 3.21}}, "work_of_separation_J_m2": 5.68, "parted_face": "The faces keep the interface's own arrangement or number of atoms, so they aren't both perfect.", "work_of_adhesion_against_a_perfect_face_J_m2": 5.0, "work_of_parting_one_layer_within_the_wire_J_m2": 3.37, "bonds_that_the_partners_bare_face_formed_A": {"O-O": [1.44, 1.61, 1.61, 1.61, 1.61, 1.62, 1.62]}, "partner": "Every layer of it has distorted, by 0.31 to 1.19 Å.", "found_by": "learned potentials' searches over translations and the number of the wire's formula units, with the lowest forms relaxed in r²SCAN. The orientation and termination were chosen, and the interface was kept sharp.", "antisites": "The clean interface already has Ni on sites of the crystal's Al (1.3 to 1.6 Å from the plane). Sites here are named by their atoms in the clean cell. So a guest or vacancy in such an atom's place is really on the other sublattice, and its binding includes that antisite's removal, while the other element in its place restores the crystal's order."}, "in_the_perfect_crystal": [{"form": "in place of Ni", "r²SCAN": {"site_without_the_guest": {"neighbours": "8 Al at a mean 2.48 Å and 6 Ni at a mean 2.86 Å", "Voronoi_volume_A3": 11.7}, "guest_to_neighbours_A": {"Al": [2.56, 2.56, 2.56, 2.56, 2.56, 2.56, 2.56, 2.56], "Ni": [2.89, 2.89, 2.89, 2.89, 2.9, 2.9]}, "guest_Voronoi_volume_A3": 12.7, "largest_move_of_the_host_A": 0.08, "guest_Bader_charge_e": -3.29, "guest_Hirshfeld_moment_muB": 0.0}, "PBEsol": {"guest_Hirshfeld_moment_muB": 0.0}, "RPBE": {"guest_Hirshfeld_moment_muB": 0.0}}], "at_the_interface": [{"form": "in place of Ni, 1.4 Å from the plane", "such_places_per_nm2": 0.57, "r²SCAN": {"site_without_the_guest": {"neighbours": "1 O at a mean 2.18 Å, 6 Al at a mean 2.56 Å and 5 Ni at a mean 2.78 Å", "Voronoi_volume_A3": 12.1}, "guest_to_neighbours_A": {"O": [2.11], "Ni": [2.39, 2.76, 2.85, 2.97], "Al": [2.58, 2.64, 2.66, 2.7, 2.73, 2.97]}, "guest_Voronoi_volume_A3": 13.4, "largest_move_of_the_host_A": 0.5, "guest_Bader_charge_e": -0.89, "guest_Hirshfeld_moment_muB": 0.0, "segregation_energy_eV": -1.34}, "PBEsol": {"guest_Hirshfeld_moment_muB": 0.0}, "RPBE": {"guest_Hirshfeld_moment_muB": 0.0}}, {"form": "in place of Ni, 1.3 Å from the plane", "such_places_per_nm2": 0.57, "r²SCAN": {"site_without_the_guest": {"neighbours": "6 Al at a mean 2.73 Å and 6 Ni at a mean 2.52 Å", "Voronoi_volume_A3": 13.0}, "guest_to_neighbours_A": {"Ni": [2.47, 2.47, 2.47, 2.48, 2.52, 2.54], "Al": [2.63, 2.76, 2.8, 2.86, 2.89, 2.89]}, "guest_Voronoi_volume_A3": 13.3, "largest_move_of_the_host_A": 0.43, "guest_Bader_charge_e": -0.48, "guest_Hirshfeld_moment_muB": 0.0, "segregation_energy_eV": -1.01}}, {"form": "in place of Ni, 1.4 Å from the plane", "such_places_per_nm2": 0.57, "r²SCAN": {"site_without_the_guest": {"neighbours": "1 O at a mean 2.35 Å, 5 Al at a mean 2.46 Å and 5 Ni at a mean 2.73 Å", "Voronoi_volume_A3": 13.6}, "guest_to_neighbours_A": {"O": [2.06], "Ni": [2.4, 2.6, 2.91, 2.95, 3.0], "Al": [2.56, 2.61, 2.63, 2.72, 2.87]}, "guest_Voronoi_volume_A3": 14.8, "largest_move_of_the_host_A": 0.52, "guest_Bader_charge_e": -0.72, "guest_Hirshfeld_moment_muB": 0.39, "segregation_energy_eV": -0.88}}, {"form": "in place of Ni, 3.5 Å from the plane", "such_places_per_nm2": 0.57, "r²SCAN": {"site_without_the_guest": {"neighbours": "7 Al at a mean 2.48 Å and 5 Ni at a mean 2.68 Å", "Voronoi_volume_A3": 11.6}, "guest_to_neighbours_A": {"Ni": [2.33, 2.5, 2.7], "Al": [2.56, 2.58, 2.59, 2.63, 2.67, 2.72, 2.89]}, "guest_Voronoi_volume_A3": 13.4, "largest_move_of_the_host_A": 0.78, "guest_Hirshfeld_moment_muB": 0.0, "segregation_energy_eV": -0.86}}, {"form": "in place of Ni, 0.8 Å from the plane", "such_places_per_nm2": 0.57, "r²SCAN": {"site_without_the_guest": {"neighbours": "5 Al at a mean 2.44 Å, 5 Ni at a mean 2.75 Å and 3 O at a mean 3.20 Å", "Voronoi_volume_A3": 13.8}, "guest_off_that_site_A": 0.77, "guest_to_neighbours_A": {"O": [1.9], "Ni": [2.4, 2.79], "Al": [2.59, 2.69, 2.75, 2.77, 2.96]}, "guest_Voronoi_volume_A3": 14.0, "largest_move_of_the_host_A": 0.99, "guest_Bader_charge_e": -0.49, "guest_Hirshfeld_moment_muB": 0.0, "segregation_energy_eV": -0.75}}, {"form": "in place of Ni, 1.7 Å from the plane", "such_places_per_nm2": 0.57, "r²SCAN": {"site_without_the_guest": {"neighbours": "5 Al at a mean 2.38 Å, 6 Ni at a mean 2.66 Å and 2 O at a mean 3.25 Å", "Voronoi_volume_A3": 11.6}, "guest_off_that_site_A": 0.32, "guest_to_neighbours_A": {"O": [2.16], "Ni": [2.45, 2.49, 2.76, 2.78, 2.87, 2.94], "Al": [2.59, 2.6, 2.6, 2.63, 2.64]}, "guest_Voronoi_volume_A3": 12.5, "largest_move_of_the_host_A": 0.7, "guest_Bader_charge_e": -0.82, "guest_Hirshfeld_moment_muB": 0.0, "segregation_energy_eV": -0.71}}, {"form": "in place of Ni, 3.4 Å from the plane (the tightest site)", "such_places_per_nm2": 0.57, "r²SCAN": {"site_without_the_guest": {"neighbours": "7 Ni at a mean 2.79 Å and 7 Al at a mean 2.46 Å", "Voronoi_volume_A3": 11.4}, "guest_to_neighbours_A": {"Ni": [2.41, 2.69, 2.76, 2.85, 2.91, 2.95, 2.98], "Al": [2.56, 2.57, 2.57, 2.58, 2.61, 2.62, 2.62]}, "guest_Voronoi_volume_A3": 12.6, "largest_move_of_the_host_A": 0.28, "guest_Bader_charge_e": -2.16, "guest_Hirshfeld_moment_muB": 0.0, "segregation_energy_eV": -0.47}}, {"form": "in place of Ni, 1.4 Å from the plane (the roomiest site)", "such_places_per_nm2": 0.57, "r²SCAN": {"site_without_the_guest": {"neighbours": "6 Al at a mean 2.50 Å and 4 Ni at a mean 2.80 Å", "Voronoi_volume_A3": 15.5}, "guest_off_that_site_A": 0.35, "guest_to_neighbours_A": {"Al": [2.52, 2.53, 2.66, 2.69, 2.72, 2.82], "Ni": [2.52, 2.81, 2.95, 2.97], "O": [3.4, 3.71, 3.91, 4.1, 4.11, 4.13]}, "guest_Voronoi_volume_A3": 17.0, "largest_move_of_the_host_A": 0.44, "guest_Bader_charge_e": -1.7, "guest_Hirshfeld_moment_muB": 0.0, "segregation_energy_eV": 0.12}}], "lowest_form": {"segregation_energy_eV": {"r²SCAN": -1.34, "PBEsol": -1.17, "RPBE": -1.1}, "agreement": "The methods agree on the sign. In r²SCAN, PBEsol and RPBE the interface binds the guest. They span 0.24 eV, or 18% of the largest."}, "cohesion": {"method": "The cell is parted between its two materials by 13 Å of vacuum, with a dipole correction, and relaxed. The change in the work of separation is the guest's energy on the faces less that in its lowest form at the interface (Rice and Wang's measure), so a positive one strengthens it and a negative one embrittles it. This is ideal brittle parting, with no plasticity, and it matters only as far as the guest gathers there. r²SCAN relaxed 5 of the potential's forms on the faces. The two materials stay joined at the cell's second interface.", "lab_check": "This sort missed its lab check, of the sign of a guest's effect on adhesion. With the guest in the lowest form that counted on either face, r²SCAN (in some cases r²SCAN+rVV10) had the right sign in 12 of 13 cases where it lowers a measured adhesion, and in 6 of 11 where it raises one (3 of 11 before we found values on oxides' faces unsound, and stopped counting them). With the guest kept on the wire's face those were 9 of 13 and 9 of 11. Most of the measurements are loose, and a bare face can be far more reactive than a real one.", "doubts": ["The bare oxygen-rich face is far more reactive than a real one, and the lowest way of pairing its oxygens wasn't searched for.", "Some of these results are doubtful; see the notes after them."], "with_the_guest_on_the_face_of_the_wire": {"form": "in place of Ni, 1.9 Å beneath the outermost plane of the face of NiAl, though open to the vacuum", "r²SCAN": {"site_without_the_guest": {"neighbours": "5 Ni at a mean 2.51 Å and 5 Al at a mean 2.72 Å"}, "guest_to_neighbours_A": {"Ni": [2.47, 2.47, 2.49, 2.53, 2.53], "Al": [2.8, 2.86, 2.89, 2.9, 2.93]}, "largest_move_of_the_host_A": 0.3, "guest_Bader_charge_e": 0.22, "guest_Hirshfeld_moment_muB": 0.05, "change_in_work_function_eV": 0.05, "segregation_energy_eV": -1.24}, "PBEsol": {"guest_Hirshfeld_moment_muB": 0.0}, "RPBE": {"guest_Hirshfeld_moment_muB": 0.0}, "change_in_work_of_separation_eV_per_guest": {"r²SCAN": 0.1, "PBEsol": 0.03, "RPBE": 0.25}, "at_this_coverage": {"r²SCAN": {"J_m2": 0.01, "percent_of_the_clean_work": 0.2}}, "agreement": "In r²SCAN and RPBE it raises the work of this parting, which may not be the easiest. In PBEsol the value is within 0.05 eV of zero. They span 0.22 eV, or 88% of the largest."}, "with_the_guest_on_the_face_of_the_other_material": "No value is given. That parting may be the easier one.", "notes_on_the_results": {"doubts": ["In r²SCAN, PBEsol and RPBE, on the faces, the cell without the guest is magnetic, and the guest can change its moments.", "The clean NiAl parts more easily within itself, so this isn't where the joint would break, and its own atoms may also gain by staying on the other face.", "So its faces are metastable, and the value of a guest that disturbs them is unsure by up to about 1.0 eV."]}}, "structure": {"about": "The lowest form at the interface, relaxed in r²SCAN, in Å, from the guest outwards. The interface is normal to z.", "cell": [[8.591, 0.0, 0.0], [0.0, 20.248, 0.0], [-0.206, -1.118, 22.998]], "atoms": "W 0.00 0.00 0.00; O -0.34 -0.17 2.07; Ni 1.38 1.93 -0.28; Al -1.53 2.07 -0.14; Al -1.53 -2.12 -0.32; Al 1.39 0.01 -2.27; Al -1.45 -0.05 -2.28; Al 1.55 -2.17 0.55; Ni 2.73 -0.11 -0.34; Ni -2.83 0.02 -0.38; Al -2.20 -0.39 1.95; Ni 0.02 -2.02 -2.18; Ni -0.09 1.99 -2.24; Si 0.91 -0.59 3.03; O 1.78 -1.68 2.30; Al 2.01 2.21 1.88; O -2.52 1.06 2.81; O 1.74 0.86 3.42; Ni -0.07 3.95 -0.27; Ni -0.05 -4.00 -0.29; Ni 2.79 -2.06 -2.16; Ni 2.86 2.01 -2.24; Ni -2.95 1.99 -2.21; Ni -2.99 -2.08 -2.23; Ni -0.05 -0.03 -4.27; O -2.17 -1.60 3.58; O -3.80 -1.60 1.87; O 0.25 -1.05 4.43; Al 4.15 1.95 0.02; Al -4.29 -2.02 0.09; Al 1.36 4.01 -2.15; Al 4.23 -0.04 -2.20; O 1.55 3.65 2.70; O 3.84 2.15 1.93; Al -1.46 4.03 -2.18; Al 1.35 -4.08 -2.20; Al 1.38 1.99 -4.22; Al 1.37 -2.05 -4.21; O -0.41 -4.24 2.41; Al -1.50 1.97 -4.23; Al -1.47 -2.07 -4.21; Al -1.46 -4.13 -2.25; Ni 2.82 4.04 -0.31; Ni -2.92 3.99 -0.36; Ni 2.84 -4.07 -0.34; Ni -2.95 -4.07 -0.44; Ni 2.82 -0.01 -4.22; Ni -2.92 -0.07 -4.21; Si -1.26 -1.33 4.94; Si -3.67 2.07 3.17; Al -1.89 -4.70 1.61; Si -3.47 -2.59 3.13; Si 2.58 1.23 4.87; O 0.11 5.53 1.31; Si 0.64 4.95 2.79; O -3.06 -4.05 2.72; Ni -0.06 3.99 -4.16; O 1.90 -4.17 3.63; O -3.06 3.52 3.56; Ni -0.05 -4.08 -4.23; O -1.24 2.53 5.21; O -0.68 4.64 3.64; O -1.82 -0.04 5.71; Si 0.73 -5.12 3.08; Al 1.17 -6.06 0.01; Si -1.80 3.89 4.51; O 4.10 1.49 4.44; Al 1.37 6.08 -0.04; Al 4.24 4.02 -2.20; Al -1.49 6.07 0.18; Al 4.20 -4.10 -2.30; Al 4.20 -2.07 -4.22; Al 4.27 1.98 -4.22; O 2.54 -0.06 5.82; Ni -1.57 -6.15 -0.23; Al 1.39 -0.05 -6.24; O 2.04 2.59 5.52; Ni -0.12 6.11 -2.01; Ni 2.80 4.03 -4.16; Al -1.50 -0.06 -6.28; Ni -2.89 4.01 -4.15; O 4.03 -2.67 4.31; Ni 2.75 -4.10 -4.23; Ni -0.05 -6.12 -2.27; O -1.35 -2.65 5.83; Ni -0.09 1.94 -6.26; Ni -2.92 -4.08 -4.26; O 1.29 -6.18 1.95; Ni -0.03 -2.08 -6.28; Si -1.49 1.41 6.34; Si 2.84 -3.65 4.82; O 2.07 -2.73 5.91; Ni -2.90 6.04 -2.11; Ni 2.85 6.07 -2.11; Ni 2.75 -6.09 -2.21; Ni 2.76 -2.09 -6.22; Ni 2.87 1.98 -6.21; Ni -2.93 -2.09 -6.22; Ni -2.94 -6.12 -2.37; Ni -2.91 1.96 -6.29; O 1.49 6.19 3.42; Si 2.34 -1.38 6.75; O -0.13 1.27 7.21; Al -4.28 5.97 -0.02; O 0.10 -5.98 4.32; O -2.96 6.68 1.25; Al 1.36 6.04 -4.12; Al -4.26 -6.11 -0.20; Al 1.35 4.00 -6.15; Al -1.47 6.05 -4.12; Al -1.45 3.99 -6.20; Al 4.24 -0.05 -6.22; Al 1.35 -6.12 -4.29; Al -1.48 -6.13 -4.32; Al 1.35 -4.10 -6.30; Al -1.49 -4.11 -6.28; O 0.99 -1.12 7.61; O 3.12 5.04 5.08; Si 2.64 3.96 6.20; O -2.23 4.94 5.64; O -2.33 -6.66 3.49; O -2.08 -5.18 5.60; Si -1.84 -3.96 6.62; O -2.75 1.79 7.27; Ni -0.08 -8.07 -0.57; Si -1.39 -6.38 4.79; Ni -0.02 8.14 -0.38; Al 2.43 -7.58 1.87; O 3.39 -4.98 5.55; O 3.79 -6.82 2.63; Si 2.83 6.44 4.30; Ni 0.04 -0.06 -8.30; Si 0.44 0.24 8.32; Al 1.44 1.99 -8.10; Al 4.27 6.04 -4.15; Al 1.43 8.07 -2.20; Ni 2.87 7.99 -0.24; Al 4.28 4.00 -6.17; Ni 2.77 -8.07 -0.38; Al -1.52 -2.05 -8.17; Al -1.56 8.16 -2.10; Al -1.53 -8.34 1.33; Al 4.21 -6.11 -4.31; O 1.46 4.55 7.13; Al 4.21 -4.12 -6.25; Al 1.42 -8.15 -2.39; Ni -0.10 6.04 -6.13; Al -1.49 -8.16 -2.42; O 3.68 -1.56 7.66; Al -1.52 1.94 -8.29; Ni -2.95 -8.12 -0.61; Ni 2.84 -0.01 -8.19; Al 1.43 -2.06 -8.35; O 4.02 7.01 3.32; O -3.24 -3.61 7.35; Ni -0.06 -6.14 -6.32; O -0.69 -4.37 7.65; O 3.92 3.56 7.08; Ni -3.03 -0.04 -8.31; Si -3.59 7.82 2.28; Ni 2.83 6.01 -6.13; Si -3.57 -7.68 3.18; O -0.39 -8.67 2.60; Ni -2.85 6.02 -6.16; Ni -0.06 8.06 -4.18; Si -1.80 6.36 6.28; O -1.32 7.41 5.15; Ni -0.04 3.95 -8.31; Ni 2.75 -6.14 -6.31; O 1.72 0.86 9.05; Ni -0.03 -8.18 -4.39; Ni -2.92 -6.15 -6.32; Ni -0.10 -4.07 -8.37; Si -3.65 2.84 8.10; O -0.77 -0.08 9.33; Al 4.28 8.06 -2.16; Al 4.19 -2.12 -8.13; Si 2.85 -6.19 6.46; Ni 2.76 4.01 -8.05; Al 4.15 -8.11 -2.41; O -2.42 8.58 3.11; O 1.62 -5.70 7.37; Ni 2.83 8.03 -4.21; O -3.04 -8.76 2.14; Ni -2.80 4.00 -8.17; Ni -2.91 8.06 -4.20; O 2.28 -7.43 5.57; Al 4.27 2.03 -8.31; O -0.58 6.19 7.31; Si -3.89 -2.59 8.41; O 2.55 7.55 5.44; O 2.01 -8.85 3.30; O -1.38 -7.72 5.66; Ni 2.79 -8.13 -4.47; O -2.65 -1.85 9.14; Ni -2.95 -8.14 -4.37; Ni 2.79 -4.16 -8.31; Ni -2.96 -4.11 -8.30; Si 0.58 -5.02 8.39; O 1.15 9.60 1.57; Si 0.53 5.41 8.15; O 4.20 8.86 1.29; Si -1.44 8.83 4.40; O 1.29 -3.79 9.15; O -2.71 3.90 8.85; Al 1.31 -10.00 -0.08; Al 1.35 6.01 -8.05; O 0.05 9.35 3.95; Ni 0.15 1.91 -9.98; Ni -1.46 -10.07 -0.52; O 4.12 1.98 9.20; Si 0.64 -9.85 2.85; O -0.19 4.47 9.25; Al 1.36 8.05 -6.25; Al -1.45 0.01 -10.18; Ni -0.21 -2.12 -10.08; Si 2.86 -8.68 4.75; O -3.12 6.86 7.05; Al -1.49 8.05 -6.31; Al -1.47 6.00 -8.30; Ni 0.07 10.09 -2.33; Si -1.69 -1.09 10.17; Al -1.52 -6.10 -8.31; Al 1.34 -6.14 -8.33; O -4.16 -8.47 4.49; Al -1.48 -8.16 -6.41; Al 1.34 -8.18 -6.45; Si 2.88 1.38 10.04; Ni 2.64 1.68 -10.06; Ni -3.01 -1.95 -9.99; Ni 2.86 10.05 -2.05; Ni 3.20 -1.46 -10.10; O 4.12 -6.68 7.31; O 3.86 -3.41 9.52; Ni -3.04 10.13 -2.31; Al 1.18 -0.16 -10.82; Al -4.22 -10.05 0.05; Si -1.60 4.13 10.02; Al 4.34 5.98 -8.11; Al 1.43 10.06 -4.31; Al -1.49 10.07 -4.31; Al 4.29 8.04 -6.28; Si 2.42 -3.49 10.24; Al 4.19 -6.15 -8.25; Al -1.54 3.83 -10.34; O 1.42 6.54 8.90; Al 1.39 -3.99 -10.35; Si 2.61 8.86 6.36; Al 1.61 3.86 -10.42; Al 4.25 -8.18 -6.42; O 0.09 -6.13 9.44; Si -1.72 -9.09 6.43; Al -1.67 -3.95 -10.45; O -1.43 2.81 10.93; O -0.65 -1.87 11.20; O 2.24 2.66 10.84; O -2.30 -6.91 8.79; O 3.27 4.96 9.77; O 2.08 -2.14 11.05; Ni 4.24 3.82 -9.93; Al -4.03 0.40 -10.77; O 1.31 8.89 7.33; O 3.40 0.28 11.09; Ni 0.21 5.88 -10.03; Ni -0.10 8.03 -8.45; O -2.63 -0.43 11.35; O 2.54 -10.07 5.45; Al 4.21 10.07 -4.32; Ni -0.11 -5.90 -10.18; Ni 2.83 5.90 -9.83; Si -3.61 -7.65 8.25; O -2.03 -10.31 5.42; Ni 2.83 7.99 -8.27; Al 4.11 -3.93 -10.39; Ni -0.14 -8.16 -8.59; O -0.38 -9.36 7.29; Ni -0.07 10.05 -6.36; Si -3.66 7.99 8.06; O -3.04 -8.89 7.37; Si 2.79 6.48 9.75; Ni -2.82 8.02 -8.53; Si -1.37 -6.54 10.05; Ni 2.81 -8.20 -8.46; Ni -2.86 -8.17 -8.53; O 3.99 8.97 7.19; Ni 2.84 -6.09 -10.17; Ni -3.14 5.87 -10.22; Ni -3.11 -6.05 -10.13; O -2.04 -5.31 10.82; Ni 2.82 10.04 -6.40; Ni -2.90 10.07 -6.37; Al 3.43 4.01 11.17; O -2.10 5.34 10.99; O 3.98 7.39 9.20; O 2.49 -4.75 11.30; O -2.39 8.67 8.79; O 1.91 -9.26 8.72; Si 0.67 -10.16 8.20; O 4.03 -8.05 9.49; Al 1.46 7.88 -10.37; Al 1.40 10.02 -8.39; Al -1.47 10.05 -8.38; Al 1.35 -8.07 -10.49; Al -1.44 7.72 -10.80; Al -1.51 -7.94 -10.75; O -0.96 7.77 11.02; O -0.09 9.61 9.52; O 2.53 7.09 11.27; Si -1.47 8.98 10.08; O -1.11 -7.79 11.07; Si 2.76 -8.88 10.04; Al 4.17 7.96 -10.37; Al 4.25 10.03 -8.42; O 1.80 -8.14 11.14; Al 4.28 -8.17 -10.47; Ni 0.05 10.05 -10.28; Ni -2.90 9.91 -10.28; Ni 2.76 10.15 -10.39; O 3.41 -10.05 10.98; O -2.29 -10.28 11.08"}, "run_times": ["relaxations with the learned potential PET-MAD, which propose the guest's sites, 3 runs (128 to 320 atoms): 65 to 2,832 s each on 16 vCPUs (AMD EPYC).", "r²SCAN relaxation, 3 runs (128 atoms): 71 to 140 s each on 8 vCPUs (AMD EPYC).", "r²SCAN single point, with a search for lower electronic states, in the DFT code, 8 runs (128 to 432 atoms): 38 to 483 s each on one H100.", "r²SCAN single point, with a search for lower electronic states, in the DFT code (128 atoms): 345 s on 16 vCPUs (AMD EPYC).", "PBEsol stresses of the perfect crystal, for its lattice, in the DFT code (2 atoms): 5 s on 16 vCPUs (AMD EPYC).", "PBEsol single point, with a search for lower electronic states, in the DFT code (128 atoms): 121 s on 16 vCPUs (AMD EPYC).", "PBEsol single point, with a search for lower electronic states, in the DFT code, 3 runs (128 to 320 atoms): 19 to 124 s each on one H200.", "RPBE stresses of the perfect crystal, for its lattice, in the DFT code (2 atoms): 7 s on 16 vCPUs (AMD EPYC).", "RPBE single point, with a search for lower electronic states, in the DFT code (128 atoms): 157 s on 16 vCPUs (Intel Xeon).", "RPBE single point, with a search for lower electronic states, in the DFT code, 4 runs (128 to 320 atoms): 23 to 250 s each on one H100.", "r²SCAN relaxation, 2 runs (320 atoms): 22 to 61 s each on one H200.", "r²SCAN relaxation, 13 runs (320 atoms): 321 to 1,357 s each on 16 vCPUs (AMD EPYC, Intel Xeon).", "r²SCAN single point, with a search for lower electronic states, in the DFT code, 3 runs (128 to 320 atoms): 32 to 514 s each on one H200.", "r²SCAN single point, with a search for lower electronic states, in the DFT code, in which at least one calculation stopped for want of memory, 2 runs (320 atoms): 1,528 to 3,509 s each on 32 vCPUs (AMD EPYC, Intel Xeon).", "r²SCAN single point, with a search for lower electronic states, in the DFT code, 6 runs (320 atoms): 1,555 to 5,537 s each on 32 vCPUs (Intel Xeon).", "PBEsol single point, with a search for lower electronic states, in the DFT code, 3 runs (320 atoms): 46 to 137 s each on one H100.", "RPBE single point, with a search for lower electronic states, in the DFT code, 2 runs (320 atoms): 40 to 150 s each on one H200.", "r²SCAN relaxation, 9 runs (320 to 432 atoms): 21 to 89 s each on one H100."]}